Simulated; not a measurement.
{"formula": "MnNiPd2", "space_group": "I4/mmm", "property": "magnetocrystalline anisotropy and orbital moments", "method": {"name": "r²SCAN with spin–orbit coupling, in the projected form, by second variation, summed by tetrahedra", "program": "dft", "known_error": "On 20 ferromagnetic metals in our tests, given their measured structures and orders, it had the measured easy direction for 16 and the anisotropy constant within a factor of two for 10, but another order can reverse its sign. r²SCAN has no unique form for spins that can tilt. On 60 random magnets with small cells, in the DFT code but with smearing, older PAW data and coarser k-meshes, the spin–orbit part in its multicollinear form, which we trust less, differed from the projected form's by a median of 21%, and had the other sign for 6. In the projected form, second variation came within 10% of self-consistent runs for 56 of the 58 of those that had both."}, "notes": ["The anisotropy is for 0 K, and includes the dipolar energy. We haven't tested the orbital moments against measurements.", "The remaining notes are on the crystal's structure and ground state.", "r²SCAN can give a metal moments that are too large, or that the real one lacks, and can choose the wrong order."], "values": {"anisotropy_constant_MJ_per_m3": 2.54, "anisotropy_energy_meV_per_magnetic_atom": 0.44, "easy_axis": "[110]", "hard_axis": "[1 −1 0]", "direction_is_clear_of_the_k_point_error": true, "orbital_moments_μB": {"spins along [110]": {"Mn": 0.016, "Ni": 0.101}, "spins along c": {"Mn": 0.014, "Ni": 0.086}}}, "structure": {"cell": {"a": 3.946, "c": 7.097}, "sites": [["Mn", "2a", 0, 0, 0], ["Ni", "2b", 0, 0, 0.5], ["Pd", "4d", 0, 0.5, 0.25]], "relaxed_in": "r²SCAN", "starting_structure": "a calculated one from the Alexandria database"}, "ground_state": {"method": "r²SCAN", "program": "dft", "energy_above_hull_meV_per_atom": 93, "magnetic_order": "antiferromagnetic"}, "notes_on_the_results": {"notes": ["In the calculated order, spins are opposed in half of the Mn–Ni pairs at 2.79 Å and in none at 3.55 Å. The real crystal's pattern can be another.", "Spin–orbit coupling is added to the collinear state by second variation. In r²SCAN the spin moments within atomic spheres are Mn ±4.08, Ni ±0.85 μB. The magnetic atoms are taken to be those of Mn and Ni.", "The easiest direction is [110]. Spins along c cost 0.44 meV per magnetic atom more, and along [1 −1 0], the hardest, 0.54. The barrier between the first two is K = 2.54 MJ/m³, to within about 0.23 from the k-points and how they are summed. The order has less symmetry than the crystal, and this is for the domain whose spins are reversed by the shortest step along [1 −1 1] and kept by that along [111].", "In meV per magnetic atom, the energy along c less that along [110] is made of +0.353 from spin–orbit coupling in second variation with smearing, +0.078 from removing the smearing and +0.007 from the dipolar fields between the atoms (without a sample's shape). Half the change in each element's spin–orbit energy is Mn +0.041, Ni +0.152, Pd +0.146. That splits what two elements cause together equally between them, and would add up to the first part if second order were exact.", "Orbital moments are means over a site's atoms, projected on orthogonalised (Löwdin) atomic orbitals, in second variation, and positive where parallel to the atom's spin.", "The dipolar part is summed over the spin density of the run without spin–orbit coupling. It leaves out each atom's field on itself, taking an atom to be all the points that lie nearest to it.", "In its projected form, r²SCAN sees the spin density only along the direction that is being tested, so a tilt of the spins away from that direction has no exchange field.", "By the DFT code's own check, the state without spin–orbit coupling may be unstable. No lower one was sought, and it could have another anisotropy.", "The finest k-mesh has 10,368 points. The directions' energies are summed on it by tetrahedra, which have no smearing but converge more slowly with the k-mesh. The density, the spin and orbital moments and the elements' shares have a Gaussian smearing of 0.1 eV. The PAW data and the cutoff, of 528 eV, are the defaults of the DFT code."]}, "run_times": {"this_property": ["r²SCAN single point (8 atoms, 384 k-points, spin-polarised): 30 s on 4 vCPUs (Intel Xeon).", "NumPy and SciPy, dipolar sum over the spin density: 4 s on 4 vCPUs (Intel Xeon).", "r²SCAN single point with force-theorem magnetic anisotropy, continued from the converged state, 2 runs (8 atoms, 384 k-points, spin-polarised): 3.9 min (3,072-point k-mesh for the non-self-consistent bands) and 10 min (10,368-point k-mesh for the non-self-consistent bands) on 4 vCPUs (Intel Xeon).", "Together these used 58 vCPU-minutes."]}}